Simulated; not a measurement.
{"formula": "Sr2CaSi6", "space_group": "P6/mmm", "property": "orbital make-up of the electronic states", "method": {"name": "r²SCAN, with Löwdin's projections of the states", "program": "our DFT code", "known_error": "In our tests on 61 crystals, our DFT code and VASP agreed within 0.05 eV on a centre and 1 point on a share nine times in ten, but another choice of orbitals often changes a share by 10 to 60% of itself, and typically moves a centre by 0.1 eV, or by 0.3 for an early metal's d and 0.7 for a metal's p."}, "notes": ["Our DFT code projects the states on free atoms' orbitals, made orthogonal by Löwdin's method, and our own script averages over energy, so counts and shares are approximate.", "A shell's centre is the mean energy of the middle 80% of its filled states, over all its element's atoms, and its marks are the means around their 10% and 90% points. Its count includes its share of the bonds, so a formally empty shell has one too.", "Energies are from the Fermi level, and states are counted down to −17 eV. A shell may have gaps between its marks, so its centre is a mean and needn't be a level. Weight in a distant band can pull a mark far out, and the centre too.", "Densities of states are of both spins, and are converged to about 5%, except beside narrow peaks and in dips. Those at the Fermi level are averaged over about 0.1 eV, so beside a steep edge they take in its tail.", "The rest of the states lies in shells that aren't named, such as most elements' outer s, or in no orbital, as between the atoms. Most metals' empty p shells aren't projected on, so their neighbours' counts and shares take in part of that weight.", "The empty d shells of Sr and Ca are projected on for the shares, and not for the counts.", "The d shells of Sr and Ca are wide enough to take in part of the neighbours' states, so their weight at the Fermi level can be too high."], "structure": {"cell": {"a": 7.068, "c": 4.562}, "sites": [["Sr", "2c", "1/3", "2/3", 0], ["Ca", "1a", 0, 0, 0], ["Si", "6k", 0.3318, 0, 0.5]], "relaxed_in": "r²SCAN", "starting_structure": "a calculated one from the Alexandria database"}, "values": {"filled_shells": {"Si 3p": {"electrons_per_atom": 3.3, "centre_eV": -3.92, "lower_mark_eV": -8.4, "upper_mark_eV": -1.0}}, "states_at_the_fermi_level_per_eV_per_atom": 0.55, "mean_states_per_eV_per_atom_in_ranges_from_the_fermi_level": {"−1.5 to 0 eV": 0.37, "−0.3 to 0 eV": 0.52, "0 to 0.3 eV": 0.56, "0 to 1.5 eV": 0.44}, "shares_at_the_fermi_level_percent": {"Si 3p": 42, "Sr 4d": 18, "Ca 3d": 8, "the rest": 32}, "states_at_the_fermi_level_per_eV_per_atom_of_its_element": {"Sr 4d": 0.44, "Ca 3d": 0.38, "Si 3p": 0.35}}, "ground_state": {"method": "r²SCAN", "program": "our DFT code", "energy_above_hull_meV_per_atom": 84, "magnetic_order": "none"}, "notes_on_the_results": {"notes": ["Within 1.5 eV of the Fermi level the density of states, per eV and atom and averaged over about 0.1 eV, is highest (0.60) at +0.10 eV. It stays above half of that from −1.33 to +1.28 eV. Within 1.5 eV of the Fermi level it is lowest (0.22) at the lower end of that range."]}, "run_times": {"this_property": ["Our DFT code, r²SCAN single point with density of states, 2 runs (9 atoms, 288 k-points, 1,815-point k-mesh for the density of states): 10 s each on 16 vCPUs (AMD EPYC).", "Of these, the runs added for the analysis of the shells (methods run: r²SCAN) used 2.7 vCPU-minutes.", "Of these, the runs added for the analysis of the Fermi level (methods run: r²SCAN) used 2.7 vCPU-minutes.", "A calculation may also rest on runs that weren't added for it."]}}